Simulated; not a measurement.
{"formula": "Ca2BiIrO8", "space_group": "Cmmm", "property": "effective masses", "method": {"name": "r²SCAN without spin–orbit coupling or phonons, as the bare bands' conductivity masses, averaged over each edge's carriers at 300 K", "program": "The DFT code and BoltzTraP2 26.3.1"}, "notes": ["A carrier's mass is the harmonic mean over directions.", "The distance to the next band is the least at one k-point, among the states within 0.1 eV of the edge.", "Spin–orbit coupling on its heavy atoms can change the masses markedly.", "Coordinates of k are in the reciprocal axes of the conventional cell."], "caution": "Some of these results are doubtful; see the notes after them.", "values": {"electron_mass_mₑ": 2.9, "electron_masses_by_direction_mₑ": {"along b": 2.3, "along a": 2.6, "along c": 4.1}, "electron_density_of_states_mass_mₑ": 3.5, "effective_density_of_conduction_states_at_300_K_per_cm3": 1.6e+20, "conduction_bottom_at": "zone-boundary point k = (0, 0, 0.5)", "distance_to_the_next_conduction_band_eV": 0.24, "hole_mass_mₑ": 2.5, "hole_masses_by_direction_mₑ": {"along a": 1.6, "along c": 2.0, "along b": 10}, "hole_density_of_states_mass_mₑ": 5.2, "effective_density_of_valence_states_at_300_K_per_cm3": 3e+20, "valence_top_at": "zone-boundary point k = (0.5, 0.5, 0)", "distance_to_the_next_valence_band_eV": 0.35}, "structure": {"cell": {"a": 7.019, "b": 7.233, "c": 6.576}, "sites": [["Ca", "4k", 0, 0, 0.2511], ["Bi", "2b", 0.5, 0, 0], ["Ir", "2c", 0.5, 0, 0.5], ["O", "4g", 0.2117, 0, 0], ["O", "4h", 0.2445, 0, 0.5], ["O", "8n", 0, 0.3232, 0.2778]], "relaxed_in": "r²SCAN", "starting_structure": "a calculated one from the Alexandria database"}, "ground_state": {"method": "r²SCAN", "program": "dft", "energy_above_hull_meV_per_atom": 89, "magnetic_order": "none"}, "notes_on_the_results": {"notes": ["The gap of these bands, 0.43 eV, is well under HSE06's with spin–orbit coupling, 1.26, so their edges may be other states than the real ones, or have other shapes.", "The remaining notes are on the crystal's structure and ground state.", "In r²SCAN, a gap as narrow as this crystal's is often half the real one, or less."], "on_the_method": {"known_error": "These bands' gap is far from HSE06's, which our tests don't cover, and a light band's mass can then be off by a factor of two or more."}}, "run_times": {"this_property": ["r²SCAN single point with band energies (12 atoms, 144 k-points, bands at 63 k-points): 19 s on 4 vCPUs (AMD EPYC).", "r²SCAN single point with band energies, 4 runs (12 atoms, 144 k-points): from 9 s (bands at 290 k-points) to 12 s (bands at 320 k-points) on 16 vCPUs (AMD EPYC), summing to 41 s.", "BoltzTraP2, band interpolation and Boltzmann transport (12 atoms, 4 bands, 573 irreducible k-points): 5 s on 4 vCPUs (AMD EPYC).", "Together these used 13 vCPU-minutes."]}}